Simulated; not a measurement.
{"material": "In₀.₀₆₂₅Ga₀.₉₃₇₅N/Al₀.₅Ga₀.₅N on GaN(0001)", "family": "junctions of wurtzite nitrides and oxides", "design": {"substrate": "GaN", "face": "0001", "first": "In0.0625Ga0.9375N", "second": "Al0.5Ga0.5N"}, "junction": "In₀.₀₆₂₅Ga₀.₉₃₇₅N/Al₀.₅Ga₀.₅N on GaN(0001)", "substrate": "GaN", "face": "0001", "method": "VASP. Each layer is strained to the substrate's lattice and relaxed in r²SCAN+rVV10. Its band edges are HSE06's, plus the shift that spin–orbit coupling gives the valence edge in r²SCAN. A superlattice of the two, relaxed in r²SCAN, lines them up. An alloy's conduction edge is the centre of its lowest unfolded valley.", "check_against_measurements": {"summary": "Against ten measured wurtzite junctions, all with GaN or ZnO as one side, changes in the barrier for holes were worse than predicting none. That comes from ScAlN on GaN, which missed a second-hand value (Jin et al., 2020, as quoted by Lonergan et al., 2026) by 0.79 eV. Our DFT code gives the same barrier within 0.01, and the cause is unchecked. Scandium was left out of these rules after that was seen. The other nine missed by 0.07 on average, where their measured barriers average only 0.11 and none is over 0.25, so they miss the bar too. Of four barriers for electrons, two came out at about half the measured value, and one at over twice it. Larger barriers are unchecked, and the gaps weren't scored.", "properties": {"barrier for electrons": {"bar": "missed, with only four measured junctions against the six needed, which were 0.18 eV off on barriers that average 0.33", "least_change_taken_as_resolved": "0.35 eV"}, "barrier for holes": {"bar": "missed, with an error in a change of 0.25 eV, or 0.09 without one junction with scandium, where predicting no change has 0.17 and the bar is half of that", "least_change_taken_as_resolved": "0.35 eV"}}, "failed": {"barrier for holes, counting one junction with scandium, which was then left out of the family": "an error in a change of 0.25 eV, against a bar of 0.09 and 0.17 for predicting no change"}}, "limits": "The atoms are at rest and the interfaces abrupt. Each layer is taken as coherent and uniform, whether or not it could be grown so. This method's gaps are mostly too small, by up to about 0.3 eV in cubic III–V compounds, 0.5 in cubic II–VI ones and 0.9 in ZnO, so it can close a narrow gap that is really open. On this polar face the layers' polarisation gives them fields. The barriers are the steps at the interfaces, without those. An alloy's small cell can split its top valence bands without any strain, which lifts its valence edge. The small cell also mixes the valleys, so the conduction edge can lie 0.3 eV above the cell's lowest level, and is then uncertain by about 0.1. The line-up is the mean over two cuts of the alloy's cell, of which the first is shown.", "definition": "A barrier is the step in energy that a carrier meets in passing from the first layer into the second, as the mean of the superlattice's two interfaces. For electrons it is the second layer's conduction edge less the first's, and for holes the first layer's valence edge less the second's.", "barriers_eV": {"HSE06": {"electrons": 0.749, "holes": 0.408}, "HSE06 with spin–orbit coupling": {"electrons": 0.749, "holes": 0.41}}, "alignment_as_calculated": "of type I, with both carriers in the first layer", "fields_along_0001_in_the_superlattices_layers_MV_per_cm": [-3.0, 2.8], "first_layer": {"material": "In0.0625Ga0.9375N", "cell": "one special quasirandom structure of 32 atoms", "unstrained_a_by_Vegards_law_A": 3.204, "mean_strain_in_plane_percent": -0.69, "strain_along_growth_axis_percent": 0.42, "mean_tensile_stress_in_plane_GPa": -3.1, "mean_bond_lengths_A": {"Ga–N": 1.945, "In–N": 2.089}, "band_gap_eV": {"HSE06": 2.964, "HSE06 with spin–orbit coupling": 2.962}, "HSE06_valleys_above_conduction_edge_eV": {"Γ": [0.0], "U": [2.26, 2.26, 2.26], "K": [3.16], "M": [3.35, 3.35, 3.35]}, "r2SCAN_splitting_of_top_two_valence_bands_by_strain_and_the_cells_low_symmetry_eV": 0.008, "structure_before_relaxing": {"cell_A": [[6.364, 0.0, 0.0], [-3.182, 5.511, 0.0], [0.0, 0.0, 10.471]], "symbols": ["In", "N", "Ga", "N", "Ga", "N", "Ga", "N", "Ga", "N", "Ga", "N", "Ga", "N", "Ga", "N", "Ga", "N", "Ga", "N", "Ga", "N", "Ga", "N", "Ga", "N", "Ga", "N", "Ga", "N", "Ga", "N"], "positions_A": [[0.0, 1.837, 1.309], [0.0, 1.837, 3.272], [1.591, 0.919, 3.927], [1.591, 0.919, 0.654], [0.0, 1.837, 6.544], [0.0, 1.837, 8.508], [1.591, 0.919, 9.162], [1.591, 0.919, 5.89], [-1.591, 4.593, 1.309], [-1.591, 4.593, 3.272], [0.0, 3.674, 3.927], [0.0, 3.674, 0.654], [-1.591, 4.593, 6.544], [-1.591, 4.593, 8.508], [0.0, 3.674, 9.162], [0.0, 3.674, 5.89], [3.182, 1.837, 1.309], [3.182, 1.837, 3.272], [4.773, 0.919, 3.927], [4.773, 0.919, 0.654], [3.182, 1.837, 6.544], [3.182, 1.837, 8.508], [4.773, 0.919, 9.162], [4.773, 0.919, 5.89], [1.591, 4.593, 1.309], [1.591, 4.593, 3.272], [3.182, 3.674, 3.927], [3.182, 3.674, 0.654], [1.591, 4.593, 6.544], [1.591, 4.593, 8.508], [3.182, 3.674, 9.162], [3.182, 3.674, 5.89]]}, "structure_after_relaxing": {"cell_A": [[6.364, 0.0, 0.0], [-3.182, 5.511, 0.0], [0.0, 0.0, 10.472]], "symbols": ["In", "N", "Ga", "N", "Ga", "N", "Ga", "N", "Ga", "N", "Ga", "N", "Ga", "N", "Ga", "N", "Ga", "N", "Ga", "N", "Ga", "N", "Ga", "N", "Ga", "N", "Ga", "N", "Ga", "N", "Ga", "N"], "positions_A": [[0.0, 1.837, 1.336], [-0.0, 1.837, 3.447], [1.608, 0.909, 3.969], [1.684, 0.865, 0.591], [0.0, 1.837, 6.544], [0.0, 1.837, 8.511], [1.604, 0.911, 9.129], [1.599, 0.914, 5.917], [-1.582, 4.598, 1.297], [-1.587, 4.595, 3.269], [-0.0, 3.694, 3.969], [0.0, 3.781, 0.591], [-1.599, 4.588, 6.548], [-1.602, 4.587, 8.492], [-0.0, 3.69, 9.129], [0.0, 3.684, 5.917], [3.182, 1.827, 1.297], [3.182, 1.832, 3.269], [4.756, 0.909, 3.969], [4.68, 0.865, 0.591], [3.182, 1.846, 6.548], [3.182, 1.85, 8.492], [4.76, 0.911, 9.129], [4.765, 0.914, 5.917], [1.582, 4.598, 1.297], [1.587, 4.595, 3.269], [3.182, 3.674, 3.913], [3.182, 3.674, 0.661], [1.599, 4.588, 6.548], [1.602, 4.587, 8.492], [3.182, 3.674, 9.166], [3.182, 3.674, 5.872]]}}, "second_layer": {"material": "Al0.5Ga0.5N", "cell": "one special quasirandom structure of 32 atoms", "unstrained_a_by_Vegards_law_A": 3.142, "mean_strain_in_plane_percent": 1.27, "strain_along_growth_axis_percent": -0.5, "mean_tensile_stress_in_plane_GPa": 6.0, "mean_bond_lengths_A": {"Al–N": 1.906, "Ga–N": 1.957}, "band_gap_eV": {"HSE06": 4.12, "HSE06 with spin–orbit coupling": 4.121}, "HSE06_valleys_above_conduction_edge_eV": {"Γ": [0.0], "U": [1.61, 1.62, 1.62], "K": [2.23], "M": [2.25, 2.27, 2.3]}, "r2SCAN_splitting_of_top_two_valence_bands_by_strain_and_the_cells_low_symmetry_eV": 0.084, "structure_before_relaxing": {"cell_A": [[6.364, 0.0, 0.0], [-3.182, 5.511, 0.0], [0.0, 0.0, 10.075]], "symbols": ["Al", "N", "Al", "N", "Ga", "N", "Ga", "N", "Al", "N", "Al", "N", "Ga", "N", "Ga", "N", "Al", "N", "Ga", "N", "Al", "N", "Ga", "N", "Ga", "N", "Al", "N", "Ga", "N", "Al", "N"], "positions_A": [[0.0, 1.837, 1.259], [0.0, 1.837, 3.149], [1.591, 0.919, 3.778], [1.591, 0.919, 0.63], [0.0, 1.837, 6.297], [0.0, 1.837, 8.186], [1.591, 0.919, 8.816], [1.591, 0.919, 5.667], [-1.591, 4.593, 1.259], [-1.591, 4.593, 3.149], [0.0, 3.674, 3.778], [0.0, 3.674, 0.63], [-1.591, 4.593, 6.297], [-1.591, 4.593, 8.186], [0.0, 3.674, 8.816], [0.0, 3.674, 5.667], [3.182, 1.837, 1.259], [3.182, 1.837, 3.149], [4.773, 0.919, 3.778], [4.773, 0.919, 0.63], [3.182, 1.837, 6.297], [3.182, 1.837, 8.186], [4.773, 0.919, 8.816], [4.773, 0.919, 5.667], [1.591, 4.593, 1.259], [1.591, 4.593, 3.149], [3.182, 3.674, 3.778], [3.182, 3.674, 0.63], [1.591, 4.593, 6.297], [1.591, 4.593, 8.186], [3.182, 3.674, 8.816], [3.182, 3.674, 5.667]]}, "structure_after_relaxing": {"cell_A": [[6.364, 0.0, 0.0], [-3.182, 5.511, 0.0], [0.0, 0.0, 10.101]], "symbols": ["Al", "N", "Al", "N", "Ga", "N", "Ga", "N", "Al", "N", "Al", "N", "Ga", "N", "Ga", "N", "Al", "N", "Ga", "N", "Al", "N", "Ga", "N", "Ga", "N", "Al", "N", "Ga", "N", "Al", "N"], "positions_A": [[0.003, 1.836, 1.266], [0.034, 1.854, 3.161], [1.595, 0.919, 3.743], [1.593, 0.917, 0.713], [0.009, 1.838, 6.275], [0.005, 1.837, 8.224], [1.597, 0.92, 8.846], [1.63, 0.937, 5.647], [-1.597, 4.591, 1.264], [-1.597, 4.592, 3.171], [-0.006, 3.673, 3.743], [-0.037, 3.654, 0.701], [-1.593, 4.594, 6.276], [-1.627, 4.577, 8.237], [-0.005, 3.676, 8.846], [-0.002, 3.676, 5.636], [3.18, 1.844, 1.257], [3.146, 1.862, 3.148], [4.768, 0.926, 3.761], [4.771, 0.96, 0.695], [3.174, 1.842, 6.285], [3.175, 1.879, 8.19], [4.765, 0.925, 8.831], [4.736, 0.938, 5.715], [1.6, 4.587, 1.256], [1.596, 4.553, 3.208], [3.188, 3.669, 3.759], [3.223, 3.651, 0.635], [1.595, 4.584, 6.285], [1.625, 4.571, 8.251], [3.185, 3.668, 8.833], [3.185, 3.631, 5.653]]}}, "superlattice_before_relaxing": {"cell_A": [[6.364, 0.0, 0.0], [-3.182, 5.511, 0.0], [0.0, 0.0, 30.859]], "symbols": ["In", "N", "Ga", "N", "Ga", "N", "Ga", "N", "Ga", "N", "Ga", "N", "Ga", "N", "Ga", "N", "Ga", "N", "Ga", "N", "Ga", "N", "Ga", "N", "Ga", "N", "Ga", "N", "Ga", "N", "Ga", "N", "In", "N", "Ga", "N", "Ga", "N", "Ga", "N", "Ga", "N", "Ga", "N", "Ga", "N", "Ga", "N", "Al", "N", "Al", "N", "Ga", "N", "Ga", "N", "Al", "N", "Al", "N", "Ga", "N", "Ga", "N", "Al", "N", "Ga", "N", "Al", "N", "Ga", "N", "Ga", "N", "Al", "N", "Ga", "N", "Al", "N", "Al", "N", "Al", "N", "Al", "N", "Al", "N", "Al", "N", "Ga", "N", "Ga", "N", "Al", "N"], "positions_A": [[0.0, 1.837, 1.336], [0.0, 1.837, 3.447], [1.608, 0.909, 3.969], [1.684, 0.865, 0.591], [0.0, 1.837, 6.544], [0.0, 1.837, 8.511], [1.604, 0.911, 9.129], [1.599, 0.914, 5.917], [-1.582, 4.598, 1.297], [-1.587, 4.595, 3.269], [-0.0, 3.694, 3.969], [0.0, 3.781, 0.591], [-1.599, 4.588, 6.548], [-1.602, 4.587, 8.492], [-0.0, 3.69, 9.129], [0.0, 3.684, 5.917], [3.182, 1.827, 1.297], [3.182, 1.832, 3.269], [4.756, 0.909, 3.969], [4.68, 0.865, 0.591], [3.182, 1.846, 6.548], [3.182, 1.85, 8.492], [4.76, 0.911, 9.129], [4.765, 0.914, 5.917], [1.582, 4.598, 1.297], [1.587, 4.595, 3.269], [3.182, 3.674, 3.913], [3.182, 3.674, 0.661], [1.599, 4.588, 6.548], [1.602, 4.587, 8.492], [3.182, 3.674, 9.166], [3.182, 3.674, 5.872], [0.0, 1.837, 11.808], [0.0, 1.837, 13.919], [1.608, 0.909, 14.441], [1.684, 0.865, 11.063], [-1.582, 4.598, 11.77], [-1.587, 4.595, 13.741], [-0.0, 3.694, 14.441], [0.0, 3.781, 11.063], [3.182, 1.827, 11.77], [3.182, 1.832, 13.741], [4.756, 0.909, 14.441], [4.68, 0.865, 11.063], [1.582, 4.598, 11.77], [1.587, 4.595, 13.741], [3.182, 3.674, 14.385], [3.182, 3.674, 11.133], [0.003, 1.836, 16.974], [0.034, 1.854, 18.869], [1.595, 0.919, 19.452], [1.593, 0.917, 16.421], [0.009, 1.838, 21.983], [0.005, 1.837, 23.932], [1.597, 0.92, 24.554], [1.63, 0.937, 21.355], [-1.597, 4.591, 16.972], [-1.597, 4.592, 18.879], [-0.006, 3.673, 19.451], [-0.037, 3.654, 16.409], [-1.593, 4.594, 21.985], [-1.627, 4.577, 23.945], [-0.005, 3.676, 24.554], [-0.002, 3.676, 21.344], [3.18, 1.844, 16.965], [3.146, 1.862, 18.857], [4.768, 0.926, 19.469], [4.771, 0.96, 16.403], [3.174, 1.842, 21.993], [3.175, 1.879, 23.898], [4.765, 0.925, 24.539], [4.736, 0.938, 21.423], [1.6, 4.587, 16.964], [1.596, 4.553, 18.916], [3.188, 3.669, 19.467], [3.223, 3.651, 16.343], [1.595, 4.584, 21.993], [1.625, 4.571, 23.96], [3.185, 3.668, 24.541], [3.185, 3.631, 21.361], [0.003, 1.836, 27.075], [0.034, 1.854, 28.97], [1.595, 0.919, 29.552], [1.593, 0.917, 26.522], [-1.597, 4.591, 27.073], [-1.597, 4.592, 28.98], [-0.006, 3.673, 29.552], [-0.037, 3.654, 26.51], [3.18, 1.844, 27.066], [3.146, 1.862, 28.957], [4.768, 0.926, 29.57], [4.771, 0.96, 26.504], [1.6, 4.587, 27.065], [1.596, 4.553, 29.017], [3.188, 3.669, 29.568], [3.223, 3.651, 26.444]]}, "superlattice_after_relaxing": {"cell_A": [[6.364, 0.0, 0.0], [-3.182, 5.511, 0.0], [0.0, 0.0, 30.859]], "symbols": ["In", "N", "Ga", "N", "Ga", "N", "Ga", "N", "Ga", "N", "Ga", "N", "Ga", "N", "Ga", "N", "Ga", "N", "Ga", "N", "Ga", "N", "Ga", "N", "Ga", "N", "Ga", "N", "Ga", "N", "Ga", "N", "In", "N", "Ga", "N", "Ga", "N", "Ga", "N", "Ga", "N", "Ga", "N", "Ga", "N", "Ga", "N", "Al", "N", "Al", "N", "Ga", "N", "Ga", "N", "Al", "N", "Al", "N", "Ga", "N", "Ga", "N", "Al", "N", "Ga", "N", "Al", "N", "Ga", "N", "Ga", "N", "Al", "N", "Ga", "N", "Al", "N", "Al", "N", "Al", "N", "Al", "N", "Al", "N", "Al", "N", "Ga", "N", "Ga", "N", "Al", "N"], "positions_A": [[0.013, 1.842, 1.335], [-0.001, 1.837, 3.452], [1.605, 0.907, 3.971], [1.686, 0.864, 0.566], [-0.002, 1.836, 6.541], [-0.001, 1.837, 8.517], [1.604, 0.911, 9.125], [1.597, 0.913, 5.925], [-1.583, 4.599, 1.287], [-1.589, 4.595, 3.27], [-0.003, 3.693, 3.968], [-0.003, 3.781, 0.573], [-1.6, 4.587, 6.548], [-1.602, 4.586, 8.499], [0.0, 3.69, 9.128], [-0.002, 3.683, 5.923], [3.173, 1.83, 1.301], [3.176, 1.833, 3.278], [4.753, 0.907, 3.963], [4.681, 0.869, 0.638], [3.181, 1.846, 6.546], [3.182, 1.849, 8.497], [4.759, 0.91, 9.128], [4.763, 0.913, 5.919], [1.581, 4.589, 1.294], [1.584, 4.59, 3.274], [3.18, 3.674, 3.914], [3.184, 3.672, 0.64], [1.598, 4.588, 6.546], [1.601, 4.586, 8.497], [3.181, 3.674, 9.165], [3.181, 3.674, 5.879], [0.001, 1.837, 11.805], [0.003, 1.836, 13.923], [1.609, 0.906, 14.443], [1.684, 0.865, 11.066], [-1.583, 4.599, 11.766], [-1.588, 4.597, 13.742], [-0.005, 3.694, 14.438], [0.001, 3.782, 11.07], [3.181, 1.827, 11.769], [3.18, 1.832, 13.746], [4.755, 0.912, 14.44], [4.68, 0.864, 11.07], [1.583, 4.598, 11.775], [1.588, 4.595, 13.757], [3.187, 3.674, 14.392], [3.181, 3.674, 11.14], [0.004, 1.838, 16.951], [0.036, 1.857, 18.851], [1.594, 0.922, 19.451], [1.601, 0.911, 16.408], [0.01, 1.838, 21.983], [0.006, 1.837, 23.927], [1.598, 0.921, 24.556], [1.631, 0.938, 21.348], [-1.593, 4.594, 16.979], [-1.596, 4.593, 18.877], [-0.006, 3.672, 19.454], [-0.038, 3.667, 16.393], [-1.593, 4.595, 21.983], [-1.626, 4.577, 23.938], [-0.005, 3.675, 24.555], [-0.001, 3.675, 21.34], [3.178, 1.841, 16.966], [3.146, 1.863, 18.851], [4.77, 0.929, 19.466], [4.764, 0.954, 16.397], [3.175, 1.842, 21.991], [3.177, 1.879, 23.892], [4.767, 0.927, 24.544], [4.737, 0.94, 21.415], [1.596, 4.589, 16.974], [1.596, 4.554, 18.916], [3.188, 3.669, 19.468], [3.222, 3.655, 16.36], [1.596, 4.584, 21.995], [1.626, 4.572, 23.955], [3.187, 3.667, 24.539], [3.186, 3.631, 21.356], [0.004, 1.837, 27.089], [0.036, 1.857, 28.987], [1.607, 0.909, 29.548], [1.593, 0.917, 26.522], [-1.599, 4.587, 27.072], [-1.602, 4.587, 28.969], [-0.007, 3.689, 29.557], [-0.036, 3.652, 26.507], [3.181, 1.848, 27.069], [3.147, 1.871, 28.955], [4.757, 0.916, 29.568], [4.774, 0.961, 26.505], [1.604, 4.584, 27.066], [1.602, 4.547, 29.008], [3.189, 3.672, 29.588], [3.224, 3.649, 26.433]]}, "run_times": ["r²SCAN+rVV10 relaxation of a strained layer in VASP, 2 runs (32 atoms): 1,066 to 2,400 s each on 16 vCPUs (Intel Xeon).", "r²SCAN and HSE06 levels of a strained layer in VASP, 2 runs (32 atoms): 1,725 to 2,507 s each on 16 vCPUs (Intel Xeon).", "r²SCAN levels of a strained layer, without and with spin–orbit coupling, in VASP, 2 runs (32 atoms): 636 to 1,528 s each on 16 vCPUs (Intel Xeon).", "r²SCAN relaxation of the superlattice in VASP, 2 runs (96 atoms): 2,339 to 2,995 s each on 60 vCPUs (AMD EPYC, Intel Xeon)."]}